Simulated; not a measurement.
{"what": "One Ar atom of 25 eV hits Si(100)-(2×1), with one OH and one H on each dimer, and every OH on the same side of the row, after 3.4 exchanges per nm² of OH for F, along the normal, as an ion from a plasma would", "aimed_at": "a point 0.1 Å from the highest Si atom", "series": "Other records change one of the energy, the projectile, the angle, the aim and the surface.", "method": "Born–Oppenheimer dynamics on r²SCAN forces from plane-wave PAW DFT in VASP, at a cutoff of 400 eV, with the PAW files Si_GW, H_GW, F_GW_new and Ar_GW, the Γ point, Gaussian smearing of 0.08 eV and no dipole correction. Our script moved the atoms by velocity Verlet, with a varying time step. The slab was relaxed in r²SCAN, to forces of 0.02 eV/Å, and starts at rest, with no thermal or zero-point motion. The Ar arrives as a neutral atom with 25 eV far from the surface, and stands for an ion that has been neutralised on its way in. The atoms at the slab's back are on weak springs, with friction and a mass of at least 16 daltons, so that they take up the shock as a deep solid would. Atoms over 6.1 Å to the side of the first contact have a weaker friction, which takes up what would have spread sideways, unless the projectile has touched them or they're off their sites. Spin-polarised states are tried as atoms come loose. They're also tried every 70 steps while a bond is broken. From 144 fs on, up to 32 more trials come every four steps while a recoil of B, C, N, O, S, Se, Mo or W that has been torn from its bonds has no moment, or has come back with a high spin (when a lower one is tried), and up to 20 of them every ten steps while a bond is broken and there's no spin. A torn recoil counts as loose. If a trial's state is lower, and the atom or group that gains the moment is loose, that gets the difference back as motion, having been pulled back by too high a state. Otherwise the difference is lost. Whatever comes clear of the slab is taken out of the cell, and its energy is corrected for the rest of its way by calculating it and the slab apart. The run ends 60 fs after the last atom had 1 eV or was on its way out, or at a limit of time or steps. It goes on for up to 510 fs after the hardest collision while a halogen, or a projectile heavier than He, is driven in and most of the energy is potential, since it may then rebound. If a bond has changed, an atom other than H is over 2 Å from its place, or the slab has gained or lost an atom, it's then relaxed with its back held, which is a sudden quench. Any fall to another spin state that VASP made by itself, between trials, counts in the total's error.", "surface": "The slab was cut from the bulk crystal, with 7 atomic layers and an H-capped back. The lowest 2 layers and their H are held. The best arrangements from annealing with the learned potential PET-MAD-S were at most 0.01 eV lower in DFT. The modified layer is the lowest of 6,954 structures that a search on learned potentials tried, of which r²SCAN+rVV10 in our DFT code relaxed and ranked the best. It needn't be the form that a plasma leaves. For this impact it was repeated sideways, to 2 times the area and thickened by 2.7 Å of its crystal. The cell is Si₁₄₄F₈H₄₀, over 236 Å², and 13.1 Å thick. Here only 64 atoms count as its back, and the rest are free. Before the impact, as judged by distance, 8 of the cell's 8 F atoms are already bonded to the host (as 8 SiF).", "known_errors": "This is one trajectory, and no yield or mean. The first collision changes smoothly with the aim and the energy, but what leaves and what damage stays can change wholly with a shift of a few tenths of an Å, as a real surface's vibrations would bring. The surface is undamaged, where one under a plasma is soon disordered. The electrons stay in their ground state, so an ion's neutralisation energy and any heating of the electrons are left out. Along the part of its path that lies no more than 1 Å outside the slab, Lindhard and Scharff's formula puts the projectile's loss to them at 0.7 eV (3% of its energy), which is only a rough guide for so slow an atom. The usual cells' sizes and frictions were tested with the learned potential NEP89 and a ZBL repulsion, on 780 impacts of Ar at 25 to 75 eV on 13 surfaces, against cells of about 800 to 1,500 atoms, which for the amorphous ones were wider but no deeper. The projectile's fate was the same in 97%, and the energy that it kept differed by a mean 0.4% of the impact's. Where either cell lost an atom off its top, both lost as many in about 70%. The counts of broken bonds differed by 28% of their mean. This sort of impact hasn't been checked against measurements.", "depths": "Depths count down from the host's top, which is the highest atom of its own elements in the slab at rest, outside any loose molecule, and are negative above that. Bonds are judged by distance.", "first_atoms_near_the_line_of_flight_in_r²SCAN": [{"atom": "H", "depth_Å": -1.39, "off_the_line_by_Å": 0.56, "bonded_to": "1 Si", "its_shortest_bond_Å": 1.49, "Bader_charge_e": -0.6}, {"atom": "Si", "depth_Å": 0.01, "off_the_line_by_Å": 0.1, "bonded_to": "3 Si and 1 H", "its_shortest_bond_Å": 1.49, "Bader_charge_e": 0.61}, {"atom": "Si", "depth_Å": 1.23, "off_the_line_by_Å": 1.93, "bonded_to": "4 Si", "its_shortest_bond_Å": 2.35}, {"atom": "Si", "depth_Å": 4.04, "off_the_line_by_Å": 1.18, "bonded_to": "4 Si", "its_shortest_bond_Å": 2.33}], "outcome_in_r²SCAN": "The Ar is reflected, and keeps 1.13 eV (4.5% of its energy). Nothing else leaves within 487 fs. Once relaxed, atoms of the slab that have moved by over 1 Å: 3 Si and 1 H (the deepest began 2.7 Å beneath the host's top), of which 1 took a like atom's place. The furthest move is 6.37 Å. Bonds between its remaining atoms that are broken: 6 Si–Si and 1 Si–H. New ones: 7 Si–Si and 1 Si–H (1.71 to 2.53 Å).", "the_trajectory_in_r²SCAN": {"fs": 487, "steps": 362, "the_projectile's_greatest_depth_Å": -0.64, "its_closest_approaches_Å": {"F": 2.55, "H": 1.7, "Si": 1.58}, "falls_to_a_lower_electronic_state": ["0.31 eV at 74 fs", "0.01 eV at 335 fs", "0.01 eV at 436 fs"], "what_came_clear": [{"what": "Ar", "through": "the top", "clear_after_fs": 427, "kinetic_energy_far_away_eV": 1.13, "degrees_from_the_normal": 15, "turned_by_degrees": 165, "cost_of_the_rest_of_its_way_when_taken_out_eV": 0.01}], "greatest_kinetic_energy_of_one_of_the_slab's_atoms_eV": {"Si": {"in_the_trajectory": 14.45, "from_a_head-on_collision_of_two_free_atoms": 24.24}, "H": {"in_the_trajectory": 2.4, "from_a_head-on_collision_of_two_free_atoms": 2.4}, "F": {"in_the_trajectory": 0.34, "from_a_head-on_collision_of_two_free_atoms": 21.84}}, "where_the_energy_is_at_the_end_eV": {"the_motion_of_all_that_left": 1.13, "the_motion_of_all_that_stayed": 5.07, "potential_energy": 12.9, "taken_up_by_friction": 5.45, "lost_in_changes_of_electronic_state": 0.36, "lost_by_the_total's_error": 0.08}, "some_steps": {"columns": ["fs", "the projectile's depth, Å", "its kinetic energy, eV", "its nearest atom, Å", "the slab's kinetic energy, eV", "the potential energy, eV"], "rows": [[1.2, -4.29, 25.0, "H 2.95", 0.0, 0.0], [7.1, -3.64, 24.87, "H 2.33", 0.0, 0.13], [13.0, -2.99, 23.89, "H 1.82", 0.1, 1.0], [19.5, -2.32, 20.58, "H 1.84", 1.82, 2.58], [26.4, -1.66, 16.49, "Si 1.81", 2.38, 6.1], [32.2, -1.22, 7.21, "Si 1.58", 6.35, 11.43], [36.6, -1.02, 2.25, "Si 1.73", 12.82, 9.89], [77.3, -0.67, 0.12, "F 2.72", 8.32, 16.19], [158.1, -0.66, 0.22, "F 3.09", 4.93, 18.76], [270.6, -1.37, 1.04, "F 2.83", 5.52, 15.75], [350.1, -2.95, 1.11, "F 2.85", 6.3, 13.78], [404.1, -4.17, 1.14, "F 3.40", 5.17, 14.08], [444.6, null, null, null, 6.44, 12.19], [485.1, null, null, null, 5.01, 13.0]]}}, "the_hardest_collision": {"about": "The step with the greatest force on the projectile, before anything had left. Its potential energy counts from the slab at rest and the projectile far away, and is a single point in each method on r²SCAN's structures. ", "fs": 32.2, "depth_Å": -1.22, "nearest_atom": "Si", "distance_Å": 1.58, "r²SCAN_force_eV_per_Å": 29.7, "the_projectile's_kinetic_energy_eV": 7.21, "potential_energy_eV": {"r²SCAN": 11.43, "r²SCAN+rVV10": 11.26, "PBEsol": 10.67, "RPBE": 11.8}, "the_methods'_spread": "1.13 eV, which is 5% of the impact's energy"}, "afterwards": {"about": "The slab was relaxed in r²SCAN to forces of 0.07 eV/Å, which can leave a few tenths of an eV of strain. The lasting energy is that of this slab, and of each atom or group that was taken out, relaxed and at rest, over the untouched slab's and the free projectile's. The other methods' are single points on r²SCAN's structures. One k-point couples the damage to its periodic images, so each method's value includes +0.34 eV, by which a shifted 2×2 mesh changes r²SCAN's on the same structures.", "lasting_energy_eV (negative is downhill)": {"r²SCAN": 4.9, "r²SCAN+rVV10": 4.85, "PBEsol": 4.08, "RPBE": 4.54}, "methods_on_its_sign": "they agree", "starting_places_with_no_like_atom_within_1_Å": "2 Si and 1 H", "the_furthest_moves_of_over_1_Å": ["H from -0.45 0.33 1.39 to -4.41 4.28 -1.65", "Si from -0.09 -0.03 -0.01 to -0.48 -2.29 -2.53", "Si from -0.59 -2.26 -2.71 to -0.85 -1.62 -0.12", "Si from -1.88 -0.96 -1.23 to -1.23 0.21 -1.28"]}, "starting_structure": {"about": "36 atoms at and beneath the first contact, relaxed in r²SCAN. All places are in Cartesian Å, with x and y from the aim, and z from the host's top. The line of flight crosses x = y = 0 at z = -0.01.", "cell": [[10.872, 10.872, 0.0], [-10.872, 10.872, 0.0], [0.0, 0.0, 27.1]], "r²SCAN_gap_on_these_k-points_eV": 1.24, "atoms": ["F 2.02 -2.15 1.47", "F 2.23 3.08 1.46", "F -3.21 -2.36 1.46", "F -3.42 3.29 1.47", "H 4.70 0.61 1.40", "H -0.73 -4.83 1.40", "H -0.45 0.33 1.39", "Si 4.34 0.96 0.00", "Si -1.09 -4.47 0.00", "Si -0.09 -0.03 -0.01", "Si 1.61 -1.74 -0.04", "Si -3.83 3.70 -0.04", "Si 2.64 2.67 -0.04", "Si -2.80 -2.77 -0.04", "Si 3.42 -0.82 -1.22", "Si 0.69 -3.55 -1.22", "Si -2.01 4.61 -1.22", "Si -4.74 1.89 -1.22", "Si 0.83 1.75 -1.23", "Si -1.88 -0.96 -1.23", "Si 3.56 4.48 -1.23", "Si -4.60 -3.69 -1.23", "Si -0.59 3.18 -2.47", "Si -3.31 0.46 -2.47", "Si 4.84 -2.25 -2.47", "Si 2.13 -4.97 -2.47", "Si 2.13 0.46 -2.71", "Si -0.59 -2.26 -2.71", "Si -1.95 1.82 -3.86", "Si 0.77 4.53 -3.86", "Si -4.66 -0.90 -3.86", "Si 0.77 -0.90 -4.04", "Si 3.49 1.82 -4.04", "Si -1.94 -3.62 -4.04", "Si -0.62 0.49 -5.30", "Si 2.16 -2.28 -5.31"]}, "run_times": ["r²SCAN relaxation in VASP (192 atoms): 2,140 s on 32 vCPUs (AMD EPYC).", "single points of a free atom or molecule in VASP, in several spin states (r²SCAN) (1 atoms): 32 s on 16 vCPUs (AMD EPYC).", "a leg of a r²SCAN trajectory in VASP, 13 runs (193 atoms): 1,249 to 8,191 s each on 32 vCPUs (AMD EPYC).", "single points in VASP (r²SCAN, r²SCAN+rVV10, PBEsol, RPBE), 3 runs (192 to 193 atoms): 496 to 707 s each on 32 vCPUs (AMD EPYC, Intel Xeon).", "single points of a free atom or molecule in VASP, in several spin states (r²SCAN, r²SCAN+rVV10, PBEsol, RPBE) (1 atoms): 54 s on 16 vCPUs (AMD EPYC).", "r²SCAN relaxation in VASP, after an impact (192 atoms): 5,083 s on 32 vCPUs (AMD EPYC).", "single point in VASP (r²SCAN), 2 runs (192 atoms): 468 to 542 s each on 32 vCPUs (Intel Xeon).", "r²SCAN single point in VASP, with Bader's charges by critic2 (192 atoms): 245 s on 32 vCPUs (AMD EPYC)."]}